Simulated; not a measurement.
{"formula": "Ba4Pt2Ga3", "space_group": "C2/m", "property": "optical response and colour of a metal", "method": {"name": "r²SCAN", "program": "dft", "known_error": "In our tests on 21 metals, its reflectance near 633 nm missed the measured one by 4 percentage points in the median, but by 19 to 28 in copper, TiN and AuAl₂, and in an earlier test by 38 in VN."}, "notes": ["The spectrum is that of independent particles, without local fields or spin–orbit coupling. The free electrons' damping isn't calculated, but taken as 0.1 eV. The transitions between bands are smeared by 0.1 eV, and their lifetimes, which would smooth peaks and dips, are left out.", "A reflectance is a flat surface's at normal incidence, and the colour is that of its mirror reflection in daylight. They and ε are means over polarisations. The film is free-standing and has that mean ε, and the sunlight is AM1.5G. The sphere is far smaller than the wavelength, and a value for a range is a mean over photon energy.", "The lowest plasmon is taken as the first energy at which ε₁ rises through zero with an ε₂ under 2, or under 5 if that zero is sharp. The strongest peak of energy loss can lie far higher. Over 8 eV ε₁ often grazes zero, so the plasmon can be many eV wide, and another zero could have counted. Its energy hasn't been tested against measurement."], "structure": {"cell": {"a": 17.328, "b": 4.188, "c": 7.88, "beta": 108.68}, "sites": [["Ba", "4i", 0.2338, 0, 0.1894], ["Ba", "4i", 0.4217, 0, 0.6049], ["Pt", "4i", 0.4163, 0, 0.0468], ["Ga", "2a", 0, 0, 0], ["Ga", "4i", 0.0956, 0, 0.7746]], "relaxed_in": "r²SCAN", "starting_structure": "a calculated one from the Alexandria database"}, "values": {"unscreened_plasma_energy_of_free_electrons_eV": 2.72, "least_unscreened_plasma_energy_over_polarisations_eV": 1.95, "polarisation_of_plasmon_and_onset": "in the direction in which the crystal conducts best", "lowest_plasmon_eV": 9.8, "interband_onset_eV": null, "reflectance_percent": {"450 nm": 40, "550 nm": 52, "633 nm": 53, "650 nm": 54}, "permittivity_at_633_nm": {"ε1": -4.0, "ε2": 12}, "interband_ε2": {"0.5 eV": 59, "0.75 eV": 41, "1 eV": 29, "1.25 eV": 24, "1.5 eV": 20, "2 eV": 12, "3 eV": 7.2, "5 eV": 4.5}, "plasmonic_quality_−ε1/ε2_at_633_nm": 0.34, "colour_CIELAB": {"L*": 77, "a*": -2, "b*": 10, "C*": 10}, "sunlight_absorbed_by_an_opaque_piece_percent": 45, "daylight_through_a_10_nm_film_percent": 38, "width_of_hyperbolic_range_eV": 0.0, "absorption_of_a_small_sphere_in_water_um2_per_um3": {"400 to 700 nm": 26, "700 to 1350 nm": 6.6}, "mean_interband_ε2_from_800_to_2500_nm": 32}, "ground_state": {"method": "r²SCAN", "program": "dft", "energy_above_hull_meV_per_atom": 103, "magnetic_order": "none"}, "notes_on_the_results": {"notes": ["The free electrons' plasma energy is 2.72 eV (3.7 along b, 2.1 at 5° from c and 2.0 nearly perpendicular to the bc plane). The plasmon is given for light polarised in the direction in which the crystal conducts best. With the transitions between bands, the lowest plasmon lies at 9.80 eV, where that polarisation's ε₁ rises through zero and ε₂, with the free electrons' part, is 0.94.", "For light polarised in the direction in which the crystal conducts best, the ε₂ of the transitions between bands is already over 1 at 0.3 eV, the lowest energy that is looked at, so no onset is given. A clear window, in which it stays under 1 just above the plasmon, is looked for only where the plasmon lies under 5 eV.", "At 633 nm, by axis, ε is −11 + 13i along b, −2.9 + 13i at 16° from c and 1.7 + 10i at 34° from a. Depending on the polarisation, the reflectance runs from 39 to 68%, a contrast of 28 points by the unrounded values.", "The absorption of a small sphere of it in water has no strong, clear peak between 0.5 and 5 eV, but rises to 99 μm² per μm³ by 5 eV. The sphere's plasmon needs ε₁ near −3.5 and a small ε₂.", "From 2.58 eV to 4.17 eV, ε₁ is negative for one polarisation and positive for another, and that is the widest of several such stretches. But to count as hyperbolic it has to be larger in size than ε₂ in both, and no such range is 0.05 eV wide. Within that stretch it comes nearest at 3.04 eV, where ε is −2.9 + 6.7i along b and 2.6 + 5.9i at 50° from a."]}, "run_times": {"this_property": ["r²SCAN single point with independent-particle optics (9 atoms, 240 k-points, 120-point k-mesh for the optics, 163 bands, k·p interpolation between the k-points): 4.1 min on 4 vCPUs (Intel Xeon)."]}}